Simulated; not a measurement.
{"conductor": "W (bcc)", "boundary": "Σ99 (7 7 10)[1-10] symmetric tilt boundary", "disorientation_deg": 62.6, "series": ["The resistance of grain boundaries in W (bcc): symmetric tilt about [1-10]", "The resistance of the Σ99 (7 7 10)[1-10] symmetric tilt boundary in cubic conductors"], "method": "Landauer transmission at zero bias between two semi-infinite perfect crystals, from plane-wave PAW DFT in our DFT code, in r²SCAN, PBEsol, LAK (the meta-GGA of Lebeda, Aschebrock and Kümmel) and PBEsol+SOC (with spin–orbit coupling), all on one structure. The junction's potential comes from a slab of 216 atoms, with about 15 Å or more of each crystal, k-points that span 38 Å or more, a Gaussian smearing of 0.1 eV and no search for lower electronic states. Each crystal's potential comes from a bulk run of its own. The plane waves fade out smoothly around 330 eV in r²SCAN, 330 eV in PBEsol, 570 eV in LAK and 330 eV in PBEsol+SOC. The conductance per area, G, is averaged over the electrons' energies at 300 K, with the atoms at rest, and is summed over 371 inequivalent k-points in r²SCAN, which the program refined. With G₁ and G₂ the perfect crystals' ballistic conductances, the specific resistance is 1/G − (1/G₁ + 1/G₂)/2, a formula that takes the arriving electrons' directions to be randomised. 1 fΩ m² is 10⁻¹⁵ Ω m². In r²SCAN, PBEsol, LAK and PBEsol+SOC we left out the program's second self-consistent run, at 300 K and on refined k-points.", "structure_found_by": "The clean boundary is flat, ordered and at 0 K. 760 trials on interatomic potentials, ranked by the learned potential PET-MAD, proposed its forms. r²SCAN relaxed the best in a periodic bicrystal, whose boundaries are about 13 Å apart, and this is the lowest that ended soundly, or the simplest that ties with it. It was then set between two perfect crystals at r²SCAN's lattice, which were held at the offset of that bicrystal's grains, and r²SCAN relaxed the 19 Å between them again, in a slab with about 7 Å or more of each.", "tests": "On 15 ordered grain boundaries in 11 conductors, 25 Å of each crystal in the slab changed the resistance by at most 0.5%. Relaxing a region about 10 Å thicker around each of those boundaries changed its resistance by at most 2%. As a second code, SIESTA with TBtrans repeated 200 of our smaller ordered boundaries in PBEsol, on the same structures and by the same formula. Of those, 95 had a guest, and 183 were drawn at random. It gave no result on 2 more. Our DFT code's whole resistance differed from SIESTA's by a median 1.3%, and by at most 20%.", "lab_check": "This method missed its lab check. As a share of what measured polycrystals show for each boundary crossed, which is itself uncertain by up to twofold, the median resistance of clean coincidence boundaries was about 90% in Al, 20% in Cu and 20% in Ni. Against less certain measurements it was about 50% in Au and 80% in Mo. Aluminium's coherent twin resisted 9 times as much as in its one measurement, in each of two programs. Earlier studies by this method missed too, as real boundaries in bulk metals resisted more than the calculated ones.", "doubts": ["Some of these results are doubtful; see the notes after them."], "results": {"r²SCAN": {"specific_resistance_fOhm_m2": 1.24, "conductance_per_fOhm_m2": 0.4111, "perfect_crystal's_ballistic_conductance_per_fOhm_m2": 0.84, "percent_of_channels_reflected": 51.1, "program's_estimate_of_the_k_sum's_error_in_the_conductance_percent": 0.8}, "PBEsol": {"specific_resistance_fOhm_m2": 1.14, "conductance_per_fOhm_m2": 0.4495, "perfect_crystal's_ballistic_conductance_per_fOhm_m2": 0.926, "percent_of_channels_reflected": 51.5, "program's_estimate_of_the_k_sum's_error_in_the_conductance_percent": 0.7}, "LAK": {"specific_resistance_fOhm_m2": 1.48, "conductance_per_fOhm_m2": 0.3511, "perfect_crystal's_ballistic_conductance_per_fOhm_m2": 0.732, "percent_of_channels_reflected": 52.1, "program's_estimate_of_the_k_sum's_error_in_the_conductance_percent": 0.7}, "PBEsol+SOC": {"specific_resistance_fOhm_m2": 1.37, "conductance_per_fOhm_m2": 0.3785, "perfect_crystal's_ballistic_conductance_per_fOhm_m2": 0.788, "percent_of_channels_reflected": 52.0, "program's_estimate_of_the_k_sum's_error_in_the_conductance_percent": 0.8}}, "range_across_methods_as_percent_of_their_mean": 25.8, "resistivity_that_one_such_boundary_across_a_line_every_10_nm_would_add_uOhm_cm": {"r²SCAN": 12.4, "PBEsol": 11.4, "LAK": 14.8, "PBEsol+SOC": 13.7}, "copper_calculated_likewise": {"boundary": "Σ5 (210)[001] symmetric tilt boundary", "specific_resistance_fOhm_m2": {"r²SCAN": 0.142, "PBEsol": 0.14, "LAK": 0.146}, "this_boundary's_over_that": {"r²SCAN": 8.7, "PBEsol": 8.1, "LAK": 10}}, "the_boundary": {"about": "In r²SCAN, for the clean boundary in the periodic bicrystal. A bond joins atoms within 3.83 Å. An atom is disturbed if its neighbours lie, as a root mean square, over a tenth of the shortest bond from their places in either grain.", "lattice_constants_A": [3.169, 3.169, 3.169], "energy_J_m2": 2.557, "excess_volume_A3_per_A2": 0.24, "repeat's_area_A2": 70.7, "the_boundary's_plane_is": "a glide plane", "disturbed_atoms_per_nm2": 34.0, "net_bonds_missing_per_nm2": 14.2, "shortest_distances_A": {"bicrystal": {"W–W": 2.46}, "bulk": {"W–W": 2.74}}}, "its_electrons": {"method": "r²SCAN", "percent_reflected_at_0.15_eV_below_the_Fermi_level_at_it_and_0.15_eV_above": [51, 51, 54], "least_and_most_Bader_charge_e": {"between_the_crystals": {"W": [-0.22, 0.13]}, "in_the_lower_crystal": {"W": 0.01}}}, "structure": {"repeat_in_the_plane_A": [[4.4816, 0.0, 0.0], [0.0, 15.7655, 0.0]], "lower_crystal": {"fills_the_heights_below_A": 3.5, "vectors_A": [[-4.4816, 0.0, 0.0], [0.0, -15.7655, 0.0], [2.2408, -6.5292, 0.2252]], "atoms_A": [["W", 3.361, 15.089, 6.315]]}, "atoms_between_A": [["W", 3.361, 14.611, 3.613], ["W", 1.12, 8.089, 3.85], ["W", 3.361, 1.552, 4.058], ["W", 1.12, 10.783, 4.303], ["W", 3.361, 4.266, 4.497], ["W", 1.12, 13.488, 4.743], ["W", 3.361, 6.982, 4.974], ["W", 1.12, 0.436, 5.182], ["W", 3.361, 9.672, 5.433], ["W", 1.12, 3.143, 5.617], ["W", 3.361, 12.376, 5.865], ["W", 1.12, 5.874, 6.091], ["W", 3.361, 15.09, 6.308], ["W", 1.12, 8.568, 6.577], ["W", 3.361, 2.018, 6.743], ["W", 1.12, 11.251, 7.008], ["W", 3.361, 4.736, 7.149], ["W", 1.12, 13.985, 7.436], ["W", 3.361, 7.469, 7.714], ["W", 1.12, 0.919, 7.885], ["W", 3.361, 10.15, 8.153], ["W", 1.12, 3.612, 8.283], ["W", 3.361, 12.882, 8.541], ["W", 1.12, 6.378, 8.816], ["W", 3.361, 15.597, 9.038], ["W", 1.12, 9.022, 9.367], ["W", 3.361, 2.474, 9.447], ["W", 1.12, 11.758, 9.664], ["W", 3.361, 5.16, 9.685], ["W", 1.12, 14.536, 10.153], ["W", 3.361, 8.029, 10.589], ["W", 1.12, 1.418, 10.646], ["W", 3.361, 10.662, 10.844], ["W", 1.12, 4.121, 10.911], ["W", 3.361, 13.377, 11.149], ["W", 3.361, 0.392, 11.877], ["W", 3.361, 5.817, 12.063], ["W", 3.361, 3.077, 12.112], ["W", 1.12, 12.335, 12.219], ["W", 1.12, 9.696, 12.203], ["W", 1.12, 7.076, 12.795], ["W", 1.12, 14.959, 12.915], ["W", 1.12, 1.814, 13.508], ["W", 1.12, 4.452, 13.491], ["W", 3.361, 10.96, 13.599], ["W", 3.361, 13.7, 13.647], ["W", 3.361, 8.274, 13.834], ["W", 3.361, 5.494, 14.562], ["W", 1.12, 12.004, 14.799], ["W", 3.361, 2.779, 14.867], ["W", 1.12, 9.301, 15.064], ["W", 3.361, 0.146, 15.121], ["W", 1.12, 6.653, 15.557], ["W", 3.361, 13.043, 16.026], ["W", 1.12, 3.875, 16.046], ["W", 3.361, 10.357, 16.264], ["W", 1.12, 1.139, 16.343], ["W", 3.361, 7.715, 16.673], ["W", 1.12, 14.261, 16.894], ["W", 3.361, 4.999, 17.17], ["W", 1.12, 11.495, 17.428], ["W", 3.361, 2.267, 17.557], ["W", 1.12, 8.802, 17.826], ["W", 3.361, 15.352, 17.996], ["W", 1.12, 6.103, 18.275], ["W", 3.361, 12.619, 18.561], ["W", 1.12, 3.368, 18.703], ["W", 3.361, 9.901, 18.968], ["W", 1.12, 0.685, 19.134], ["W", 3.361, 7.207, 19.402], ["W", 1.12, 13.757, 19.619], ["W", 3.361, 4.493, 19.845], ["W", 1.12, 11.025, 20.093], ["W", 3.361, 1.79, 20.278], ["W", 1.12, 8.319, 20.528], ["W", 3.361, 14.865, 20.737], ["W", 1.12, 5.606, 20.968], ["W", 3.361, 12.149, 21.214], ["W", 1.12, 2.901, 21.407], ["W", 3.361, 9.435, 21.653], ["W", 1.12, 0.206, 21.86], ["W", 3.361, 6.728, 22.098]], "upper_crystal": {"fills_the_heights_above_A": 22.211, "vectors_A": [[4.4816, 0.0, 0.0], [0.0, 15.7655, 0.0], [-2.2408, 6.5292, 0.2252]], "atoms_A": [["W", 1.12, 0.677, 19.17]]}}, "notes_on_the_results": {"doubts": ["In the transmission's longer slab r²SCAN leaves a force of 0.14 eV/Å on a relaxed atom."]}, "run_times": ["r²SCAN relaxation between two leads, in our DFT code (144 atoms): 23 s on one H100.", "r²SCAN transmission in our DFT code (216 atoms): 263 s on one H100.", "PBEsol transmission in our DFT code (216 atoms): 250 s on one H100.", "LAK transmission in our DFT code (216 atoms): 312 s on one H100.", "PBEsol+SOC transmission in our DFT code (216 atoms): 1,523 s on one H100."]}